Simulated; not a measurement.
{"formula": "MgNb2O6", "space_group": "C2/m", "property": "relaxed structure and formation energy", "method": {"name": "r²SCAN", "program": "dft", "known_error": "On oxides and halides in our tests, it missed measured formation enthalpies by 0.07 eV per atom and volumes by 1% on average. Its competing phases and elements may have used any of our builds. Put on one zero, their energies agreed within 0.13 meV per atom in nine of ten, but about one magnetic run in fifty ended in another state."}, "notes": ["A learned potential took the relaxation's first steps, and DFT finished it. No distortion of lower symmetry was looked for, except any that an order of spins or orbitals brings, so the crystal may be unstable against one.", "The hull is built from a list of measured and predicted phases of these elements, in the same method. Most of those were relaxed by a learned potential and then loosely by DFT, which in a few left the potential's cell as it was.", "In our tests the cohesive energies of 22 transition metals missed by 0.4 eV per atom on average, and a compound carries its elements' errors in proportion.", "A label such as O1 counts that element's sites, in the structure's order.", "The formation energy is relative to hcp Mg, bcc Nb and O₂ molecules.", "In a wide-gap oxide of Ti, V, Nb, Ta, Mo or W, the gap in r²SCAN is typically 0 to 15% below the measured edge of absorption, by our tests."], "structure": {"cell": {"a": 9.84, "b": 3.745, "c": 6.686, "beta": 115.1}, "sites": [["Mg", "2a", 0, 0, 0], ["Nb", "4i", 0.1821, 0, 0.6464], ["O", "4i", 0.0164, 0, 0.7088], ["O", "4i", 0.3037, 0, 0.4318], ["O", "4i", 0.348, 0, 0.9039]], "relaxed_in": "r²SCAN", "before_relaxation": {"source": "a calculated one from the Alexandria database", "space_group": "C2/m", "cell": {"a": 9.984, "b": 3.795, "c": 6.807, "beta": 115.03}, "sites": [["Mg", "2a", 0, 0, 0], ["Nb", "4i", 0.1826, 0, 0.6469], ["O", "4i", 0.0181, 0, 0.712], ["O", "4i", 0.3039, 0, 0.4323], ["O", "4i", 0.3486, 0, 0.9032]]}}, "values": {"formation_energy_eV_per_atom": -2.92, "energy_above_hull_meV_per_atom": 73, "cohesive_energy_eV_per_atom": 6.43, "band_gap_eV": 4.39, "gap_is_direct": false, "least_direct_gap_eV": 4.41, "density_g_per_cm3": 4.56, "volume_Å3_per_atom": 12.39, "magnetic_order": "none", "dimensions_of_bonding": 3, "is_polar": false, "nearest_neighbours_Å": {"Nb–O": 1.8, "Mg–O": 2.02}, "neighbours": {"Mg": "6 O (2 at 2.02 and 4 at 2.31 Å, the nearest two 180° apart) [MgO₆ octahedron, uneven bonds, angles 72 to 108°]", "Nb": "6 O (4 at 1.80 to 1.96 and 2 at 2.22 to 2.35 Å) [NbO₆ octahedron, uneven bonds, angles 73 to 108°]", "O1": "2 Nb at 1.85 and 2.35 Å and 1 Mg at 2.02 Å", "O2": "3 Nb (2 at 1.96 and 1 at 2.22 Å, the nearest two 145° apart)", "O3": "1 Nb at 1.80 Å and 2 Mg at 2.31 Å"}, "shortest_distances_of_other_pairs_Å": {"Nb–Nb": 3.28, "Mg–Nb": 3.52, "Mg–Mg": 3.74}, "lowest_mixture_of_other_formulas": [{"formula": "Nb2O5", "space_group": "C2/c", "share_of_atoms": 0.583, "formation_energy_eV_per_atom": -2.889, "structure_is_from": "the Materials Project"}, {"formula": "Mg4Nb2O9", "space_group": "P-3c1", "share_of_atoms": 0.417, "formation_energy_eV_per_atom": -3.001, "structure_is_from": "the Materials Project"}], "energy_above_that_mixture_meV_per_atom": 15}, "measured": ["Measured on MgNb2O6 (columbite, Pbcn): density 5.04 g/cm³.", "Measured on MgNb2O6 (Pbcn): formation enthalpy -2576 kJ/mol (powder, DSC heat of reaction of MgO with Nb2O5).", "Measured on MgNb2O6 (Pbcn): optical gap 4.2 eV (single crystal, 15 K, optical absorption edge).", "Measured on MgNb2O6 (Pbcn): volume 11.31 Å³/atom (diffraction)."], "notes_on_the_results": {"notes": ["Through its 6 O, Mg shares edges with 2 Mg, and corners with 8 Nb. Through its 6 O, Nb shares edges with 3 Nb, and corners with 4 Mg and 2 Nb (Nb–O–Nb 145°).", "The crystal lies 73 meV per atom above another structure of this formula, a measured one (COD 9012222) in space group Pbcn. That structure has a formation energy of −2.993 eV per atom and 11.3 Å³ per atom, and is listed with 36 atoms in its primitive cell. On its own mesh of k-points, that structure's gap is 4.1 eV in r²SCAN.", "No moments survive from a start with parallel spins.", "The band gap is indirect, from a point near k = (0.7, 0.39, 0.16) to a point near k = (0.54, 0.37, −0.65). At their nearest, the two edges' k-points lie 0.19 Å⁻¹ apart. The least direct gap lies at a point near k = (0.61, 0.37, 0.23). Here k is in the reciprocal axes of the conventional cell."]}, "run_times": {"relaxation_and_ground_state": ["The learned potential PET-MAD, first guess at the structure, which DFT may not use (9 atoms): 11 s on 4 vCPUs (Intel Xeon).", "r²SCAN single point, 2 runs (9 atoms): 8 s (100 k-points, spin-polarised) and 16 s (360 k-points) on 4 vCPUs (AMD EPYC).", "r²SCAN relaxation (9 atoms, 100 k-points, 6 steps): 11 s on 4 vCPUs (AMD EPYC).", "r²SCAN single point with band energies, 3 runs (9 atoms, 100 k-points): from 10 s (bands at 30 k-points) to 14 s (bands at 159 k-points) on 4 vCPUs (AMD EPYC), summing to 35 s.", "Together these used 5.4 vCPU-minutes."]}}